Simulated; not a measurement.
{"formula": "Rb3VO2S2", "space_group": "Fmm2", "property": "effective masses", "method": {"name": "r²SCAN+rVV10 without spin–orbit coupling or phonons, as the bare bands' conductivity masses, averaged over each edge's carriers at 300 K", "program": "The DFT code and BoltzTraP2 26.3.1", "known_error": "In our tests against HSE06 with spin–orbit coupling, r²SCAN's mean masses were 8% off for the electrons of 12 semiconductors and 13% off for the holes of nine, which were mostly too light."}, "notes": ["A carrier's mass is the harmonic mean over directions.", "The distance to the next band is the least at one k-point, among the states within 0.1 eV of the edge.", "Coordinates of k are in the reciprocal axes of the conventional cell.", "The remaining notes are on the crystal's structure and ground state.", "In our tests on thirteen oxides of pentavalent V, the gap in r²SCAN was from 13% narrower than the measured one to 30% wider, and more often wider."], "caution": "The crystal's structure or ground state is in some doubt; see the notes after the results.", "values": {"electron_mass_mₑ": 2.1, "electron_masses_by_direction_mₑ": {"along b": 1.1, "along a": 2.9, "along c": 4.9}, "electron_density_of_states_mass_mₑ": 2.5, "effective_density_of_conduction_states_at_300_K_per_cm3": 9.7e+19, "conduction_bottom_at": "zone-boundary point k = (0, 0, 1)", "distance_to_the_next_conduction_band_eV": 0.35, "hole_mass_mₑ": 1.7, "hole_masses_by_direction_mₑ": {"along b": 0.92, "along c": 1.6, "along a": 23}, "hole_density_of_states_mass_mₑ": 2.7, "effective_density_of_valence_states_at_300_K_per_cm3": 1.1e+20, "valence_top_at": "zone-boundary point k = (0, 1, 0)", "distance_to_the_next_valence_band_eV": 0.19}, "structure": {"cell": {"a": 10.215, "b": 10.361, "c": 7.884}, "sites": [["Rb", "4a", 0, 0, 0], ["Rb", "8b", 0.25, 0.25, 0.1566], ["V", "4a", 0, 0, 0.5528], ["O", "8d", 0.1322, 0, 0.6765], ["S", "8c", 0, 0.1769, 0.3953]], "relaxed_in": "r²SCAN+rVV10", "starting_structure": "a calculated one, made by putting other elements into a structure from the Materials Project or the Crystallography Open Database and relaxing it with the learned potential PET-OMat"}, "ground_state": {"method": "r²SCAN+rVV10", "program": "dft", "energy_above_hull_meV_per_atom": 35, "magnetic_order": "none"}, "notes_on_the_results": {"notes": ["The remaining notes are on the crystal's structure and ground state.", "The crystal's relaxation moved far from the starting structure."]}, "run_times": {"this_property": ["r²SCAN+rVV10 single point with band energies (8 atoms, 4×4×4 k-mesh, bands at 57 k-points): 8 s on 4 vCPUs (AMD EPYC).", "r²SCAN+rVV10 single point with band energies, 4 runs (8 atoms, 4×4×4 k-mesh): from 10 s (bands at 214 k-points) to 19 s (bands at 320 k-points) on 16 vCPUs, summing to 54 s.", "BoltzTraP2, band interpolation and Boltzmann transport (8 atoms, 4 bands, 492 irreducible k-points): 7 s on 4 vCPUs (AMD EPYC).", "Together these used 15 vCPU-minutes."]}}